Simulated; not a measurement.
{"formula": "MnAlSi", "space_group": "I4mm", "property": "point defect", "of": {"defect": "Al vacancy"}, "method": {"name": "HSE06 supercell at one k-point, with the atoms held where r²SCAN left them after a search in PBEsol, and corrected for its size", "program": "VASP 6.6.1, with our DFT code for the band gap and the permittivities, and pydefect 0.10.1 for the correction", "known_error": "This sort of defect wasn't checked systematically, but donors' levels deeper than 0.1 eV were 0.3 eV from measured ones on average, and anion vacancies' 0.5 eV."}, "notes": ["Charges from +3 to −3 were calculated, in a supercell of 60 atoms whose images lie 9.5 Å apart. There, at one mean-value k-point, away from Γ, VASP relaxed ten defect structures with PBEsol, and then, with r²SCAN, the best at each charge that the defect held. A relaxation stops, often at its first step in the second functional, once it is predicted to gain under 4 meV more in the first or 8 meV in the second, and that gain is counted. One that runs out of steps may have up to 50 meV left. The size correction (after Kumagai and Oba) uses a static permittivity of 37 to 43 by axis.", "The remaining notes are on the crystal's structure and ground state.", "In an intermetallic compound, boride, carbide or silicide of a transition metal, the gap in r²SCAN can be too wide as well as too narrow."], "caution": "Some of these results are doubtful; see the notes after them.", "structure": {"cell": {"a": 2.998, "c": 7.925}, "sites": [["Mn", "2a", 0, 0, 0], ["Al", "2a", 0, 0, 0.3272], ["Si", "2a", 0, 0, 0.6419]], "relaxed_in": "r²SCAN", "starting_structure": "a calculated one from the Alexandria database"}, "values": {"host_band_gap_eV": 2.04, "stable_charges": null, "transition_levels": [{"charges": "0/-1", "above_valence_band_eV": null, "below_conduction_band_eV": null}, {"charges": "-1/-2", "above_valence_band_eV": null, "below_conduction_band_eV": null}, {"charges": "-2/-3", "above_valence_band_eV": null, "below_conduction_band_eV": null}]}, "ground_state": {"method": "r²SCAN", "program": "our DFT code", "energy_above_hull_meV_per_atom": 30, "magnetic_order": "none"}, "notes_on_the_results": {"notes": ["VASP then ran HSE06 on two of the defect's structures and on the perfect cell, with the atoms held. Those are the states that were stable in r²SCAN or might become so, and the hybrid hasn't tested any other charge. The valence-band top is the perfect cell's highest level, moved by r²SCAN's step from its k-point to the true top, and the gap of 2.0 eV is HSE06's by our DFT code.", "A carrier that is widely spread in r²SCAN isn't shown to be localised in the hybrid. In so small a cell its exchange with itself and the size correction then make its level too deep, so that isn't settled. In our tests such acceptors came out 0.15 to 0.35 eV deeper than measured.", "As the Fermi level rises through the gap, the defect's charge seems to go from 0 to −1, then −2, then −3. (0/−1) isn't settled: at a charge of 0, a further hole may well be held like the one before it, but this method can't show by how much. (−1/−2) isn't settled: at a charge of −1, a further hole may well be held like the one before it, but this method can't show by how much. (−2/−3) isn't settled, and came out 1.37 eV above the valence-band top and 0.67 eV below the conduction-band bottom. It isn't known whether the defect can turn positive.", "Counting from the valence-band top, the study from r²SCAN's energies, in the same gap, has (0/−1) shallow, under 0.01 eV from the valence-band top by a hydrogen-like model; (−1/−2) shallow, about 0.037 eV from the valence-band top by a hydrogen-like model; (−2/−3) shallow, about 0.082 eV from the valence-band top by a hydrogen-like model.", "At a charge of −2, with one unpaired electron, its 5 nearest Si (at first 2.49 to 2.58 Å away) move about 0.2 Å inwards, its 5 nearest Mn (at first 2.52 to 2.59 Å away) move about 0.05 Å outwards, and its 4 nearest Al (at first 3.00 Å away) move by under 0.05 Å on average. At a charge of −3, its 5 nearest Si (at first 2.49 to 2.58 Å away) move about 0.2 Å inwards, its 5 nearest Mn (at first 2.52 to 2.59 Å away) move about 0.05 Å outwards, and its 4 nearest Al (at first 3.00 Å away) move by under 0.05 Å on average.", "At a charge of −2, HSE06 leaves a force of 1.1 eV/Å, net of any in the perfect cell, on an atom, so that state might gain up to some tenths of an eV by relaxing.", "At a charge of −2 the host's own atoms have taken moments in the hybrid, which the runs without spin lack. That can make it far too stable, so these levels and energies can't be trusted.", "The remaining notes are on the crystal's structure and ground state.", "The crystal lies 30 meV per atom above another structure of this formula, one from our own calculations in space group P4/nmm."]}, "run_times": {"this_property": ["Our DFT code, r²SCAN single point (3 atoms, 243 k-points): 5 s on 4 vCPUs (AMD EPYC).", "Our DFT code, HSE06 single point with band energies (3 atoms, 512 k-points, bands at 5 k-points): 7.5 min on 16 vCPUs (AMD EPYC).", "Our DFT code, r²SCAN single point with band energies (3 atoms, 512 k-points, bands at 4 k-points): 5 s on 4 vCPUs (AMD EPYC).", "Our DFT code, r²SCAN DFPT Γ-point phonons, permittivity and Born charges with their ground state (3 atoms, 800 k-points, further k-points of its own for the field's response): 6 s on 16 vCPUs (AMD EPYC).", "pydefect, finite-size charge corrections, 13 runs: 2 to 3 s each on 4 vCPUs, summing to 30 s.", "Its runs, timed or not, include those on the perfect crystal, and the semilocal search for the defect's structures."]}}